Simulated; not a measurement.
{"formula": "Mg7Pd2Zn2", "space_group": "C2/m", "property": "plasma frequency and Fermi velocity", "method": {"name": "r²SCAN", "program": "The DFT code and BoltzTraP2 26.3.1", "known_error": "In our tests on 28 metals, its plasma frequencies missed the measured ones by 13% in the median and were mostly too high, most of all in the magnets Fe and FeSn, at 1.7 and 2.6 times the measured."}, "notes": ["BoltzTraP2 interpolated the bands from 2186 irreducible k-points. The sums over the Fermi surface are at 300 K, without spin–orbit coupling. The plasma frequency is Drude's, unscreened. All electrons are taken to have one mean free path λ, which isn't calculated. Correlations that make electrons heavier are left out."], "values": {"plasma_frequency_eV": 5.88, "rms_fermi_velocity_1e5_m_per_s": 9.36, "resistivity_times_mean_free_path_1e-16_ohm_m2": 14.0, "lowest_plasma_frequency_eV": 5.3, "highest_plasma_frequency_eV": 6.15, "resistivity_times_mean_free_path_along_best_axis_1e-16_ohm_m2": 12.7, "resistivity_times_mean_free_path_along_worst_axis_1e-16_ohm_m2": 16.6}, "structure": {"cell": {"a": 7.127, "b": 8.117, "c": 7.199, "beta": 106.18}, "sites": [["Mg", "2a", 0, 0, 0], ["Mg", "4i", 0.1637, 0, 0.4232], ["Mg", "8j", 0.2063, 0.3125, 0.182], ["Pd", "4i", 0.3828, 0, 0.1684], ["Zn", "4h", 0, 0.3186, 0.5]], "relaxed_in": "r²SCAN", "starting_structure": "a calculated one from the Alexandria database"}, "ground_state": {"method": "r²SCAN", "program": "dft", "energy_above_hull_meV_per_atom": 11, "magnetic_order": "none"}, "notes_on_the_results": {"notes": ["The plasma frequency is 6.15 eV along [101], 6.14 along b and 5.30 along [10−1], with a root mean square of 5.88. On their own k-mesh, these sums have 0.27 states per eV and atom at the Fermi level.", "The resistivity times λ is 12.7 × 10⁻¹⁶ Ω m² along [101], 13.3 along b and 16.6 along [10−1], with a harmonic mean of 14.0."]}, "run_times": {"this_property": ["r²SCAN single point with band energies, 8 runs (11 atoms, 240 k-points): from 11 s (bands at 113 k-points) to 24 s (bands at 1,093 k-points) on 16 vCPUs (AMD EPYC), summing to 2.5 min.", "BoltzTraP2, band interpolation and Boltzmann transport, 4 runs (11 atoms, 4 bands): from 9 s (113 irreducible k-points) to 37 s (2,186 irreducible k-points) on 4 vCPUs (AMD EPYC), summing to 67 s.", "Together these used 44 vCPU-minutes."]}}